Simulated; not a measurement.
{"formula": "La9Bi5O5", "space_group": "P4/n", "property": "electric field gradients and quadrupole couplings", "method": {"name": "r²SCAN+rVV10", "program": "dft", "known_error": "In our tests on 74 crystals, 83 quadrupole couplings of various elements lay typically 10% from the measured ones, and within 25% four times in five, though small ones can be far off."}, "notes": ["The gradients are for atoms at rest. Vzz is the tensor's principal value of largest size. A coupling is the size of eQVzz/h, for the isotope's tabulated quadrupole moment Q (Stone, IAEA, INDC(NDS)-0833, 2021, and for Bi arXiv:2503.19488). A site's number counts its element's sites in the structure's order. The gradients are calculated with harder PAW data than usual, which can change the gradients at elements other than Bi by about a tenth.", "Spin–orbit coupling is left out, which can move the gradients at and beside Bi. In our tests it moved some heavy elements' by next to nothing, and Bi's in Bi₂Se₃ by over half."], "structure": {"origin_choice": 2, "cell": {"a": 10.518, "c": 9.427}, "sites": [["La", "2c", 0.25, 0.25, 0.1724], ["La", "8g", 0.0227, 0.169, 0.5021], ["La", "8g", 0.0461, 0.646, 0.1591], ["Bi", "2c", 0.25, 0.25, 0.808], ["Bi", "8g", 0.0534, 0.6529, 0.7981], ["O", "2c", 0.25, 0.25, 0.4273], ["O", "8g", 0.0248, 0.6285, 0.411]], "relaxed_in": "r²SCAN+rVV10", "starting_structure": "a guess, made by putting other elements into another crystal's structure, and relaxing or resizing it with learned potentials"}, "values": {"sites": {"La1": {"Vzz_1e21_V_per_m2": -10.3, "asymmetry": 0.0, "isotope": "139La", "quadrupole_coupling_size_MHz": 51.4, "highest_NQR_line_MHz": 11.0}, "La2": {"Vzz_1e21_V_per_m2": -20.6, "asymmetry": 0.54, "isotope": "139La", "quadrupole_coupling_size_MHz": 103, "highest_NQR_line_MHz": 21.3}, "La3": {"Vzz_1e21_V_per_m2": -10.0, "asymmetry": 0.27, "isotope": "139La", "quadrupole_coupling_size_MHz": 49.9, "highest_NQR_line_MHz": 10.6}, "Bi1": {"Vzz_1e21_V_per_m2": 5.55, "asymmetry": 0.0, "Vzz_axis": "along c (along its bonds to La and O)", "isotope": "209Bi", "quadrupole_coupling_size_MHz": 56.6, "highest_NQR_line_MHz": 9.43}, "Bi2": {"Vzz_1e21_V_per_m2": 5.09, "asymmetry": 0.53, "Vzz_axis": "at 78° to its shortest bond (to La)", "isotope": "209Bi", "quadrupole_coupling_size_MHz": 52.0, "highest_NQR_line_MHz": 8.46}, "O1": {"Vzz_1e21_V_per_m2": -2.14, "asymmetry": 0.0, "isotope": "17O", "quadrupole_coupling_size_MHz": 1.32, "highest_NQR_line_MHz": 0.397}, "O2": {"Vzz_1e21_V_per_m2": 0.97, "asymmetry": 0.46, "isotope": "17O", "quadrupole_coupling_size_MHz": 0.603, "highest_NQR_line_MHz": 0.174}}}, "ground_state": {"method": "r²SCAN+rVV10", "program": "dft", "energy_above_hull_meV_per_atom": 0, "magnetic_order": "none"}, "notes_on_the_results": {"notes": ["By Löwdin's projections, Bi1's p orbital along the axis of Vzz holds 1.31 electrons, and the two across it 1.29 each on average; Bi2's p orbital along the axis of Vzz holds 1.29 electrons, and the two across it 1.31 each on average. These counts move charge from anions to cations, so they compare only between sites with like neighbours, and to about 0.03 electron. In our tests an imbalance of under 0.2 electron followed the gradient poorly.", "At La1, La2, La3, O1 and O2, a coarser mesh of k-points may change the gradient by up to a quarter, or by 0.04 × 10²¹ V/m² where it is small."]}, "run_times": {"this_property": ["r²SCAN+rVV10 single point with electric field gradients, 2 runs (38 atoms, 800 eV cutoff): 2.6 min (54 k-points) and 2.9 min (96 k-points) on 16 vCPUs.", "r²SCAN+rVV10 single point (38 atoms, 96 k-points): 86 s on 16 vCPUs (AMD EPYC).", "Together these used 1.8 vCPU-hours."]}}